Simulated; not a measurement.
{"formula": "Zr3Sn2Se8", "space_group": "C2/m", "property": "point defect", "of": {"defect": "Zr on Sn's site"}, "method": {"name": "r²SCAN+rVV10 supercell at one k-point, searched from several starting structures in PBEsol, corrected for its size, and set against HSE06's band edges", "program": "VASP 6.6.1, with our DFT code for the band edges and the permittivity, and pydefect 0.10.1 for the correction"}, "notes": ["Charges from +2 to 0 were calculated, in a supercell of 52 atoms whose images lie 10.2 Å apart. There, at one mean-value k-point, away from Γ, VASP relaxed ten defect structures with PBEsol, and then, with r²SCAN+rVV10, the best at each charge that the defect held. A relaxation stops, often at its first step in the second functional, once it is predicted to gain under 4 meV more in the first or 8 meV in the second, and that gain is counted. One that runs out of steps may have up to 50 meV left. The size correction (after Kumagai and Oba) uses a static permittivity of 35 to 97 by axis.", "Only the nearest neighbours are listed, so longer bonds may be left out."], "caution": "Some of these results are doubtful; see the notes after them.", "structure": {"cell": {"a": 14.494, "b": 7.68, "c": 6.749, "beta": 107.25}, "sites": [["Zr", "2a", 0, 0, 0], ["Zr", "4h", 0, 0.2623, 0.5], ["Sn", "4i", 0.2513, 0, 0.8341], ["Se", "4i", 0.1093, 0, 0.3982], ["Se", "4i", 0.3835, 0, 0.5614], ["Se", "8j", 0.1119, 0.2426, 0.9013]], "relaxed_in": "r²SCAN+rVV10", "starting_structure": "a calculated one from the Alexandria database"}, "values": {"host_band_gap_eV": 0.9, "stable_charges": [2, 1, 0], "further_charges_may_be_stable": true, "transition_levels": [{"charges": "+2/+1", "above_valence_band_eV": 0.89, "below_conduction_band_eV": 0.01, "kind": "shallow donor"}, {"charges": "+1/0", "above_valence_band_eV": 0.9, "below_conduction_band_eV": 0.0, "kind": "shallow donor"}], "formation_energy_with_fermi_level_at_valence_band_top_eV": {"+2": -0.38, "+1": 0.51, "0": 1.41}, "formation_energy_with_fermi_level_in_mid_gap_eV": 0.52, "growth_for_these_energies": {"favours_the_defect": "most", "chemical_potentials_from_elements_at_0_K_eV": {"Zr": -2.77, "Sn": 0.0}, "in_equilibrium_with": ["the phases into which the crystal would decompose, in its place", "elemental Sn", "solid ZrSe₂ from the Materials Project", "solid ZrSnSe₃ (structure by analogy)"]}, "opposite_growth": {"chemical_potentials_from_elements_at_0_K_eV": {"Zr": -3.98, "Sn": -0.6}, "in_equilibrium_with": ["the phases into which the crystal would decompose, in its place", "solid ZrSe₂ from the Materials Project", "solid SnSe₂ from the Materials Project"], "adds_to_formation_energy_eV": 0.61}}, "ground_state": {"method": "r²SCAN+rVV10", "program": "our DFT code", "energy_above_hull_meV_per_atom": 82, "magnetic_order": "none"}, "notes_on_the_results": {"notes": ["Aligned by the mean electrostatic potential, HSE06's valence-band top lies 0.14 eV below r²SCAN+rVV10's, and its conduction-band bottom 0.17 eV above r²SCAN+rVV10's, whose gap is 0.59 eV with the supercell's settings. These values leave out spin–orbit coupling, which hardly changes the ground state's gap. Unless it is said below, a deep level stays put while those edges move, so its depth changes by that edge's shift.", "The level (+2/+1) is shallow: no deeper state of its electron was found by a search that began in PBEsol, and a hydrogen-like model with a calculated band mass of 0.4 free-electron masses binds it by under 0.01 eV. The level (+1/0) is shallow: no deeper state of its electron was found by a search that began in PBEsol, and a hydrogen-like model with a calculated band mass of 0.4 free-electron masses binds it by under 0.01 eV.", "At a charge of +2, it has 6 Se at 2.70 to 2.88 Å, where Sn had 6 Se at 2.88 to 3.05 Å.", "These energies put the crystal 82 meV per atom above its competing phases of other formulas, so it is taken as level with them, which narrows the chemical potentials' range or fixes them.", "Where Zr has a partly filled d or f shell, its levels are less sure, since r²SCAN misplaces such a shell. No run was made at a negative charge, since the search stops where PBEsol shows no level of the defect's own for more electrons, so such a state isn't ruled out.", "With the Fermi level less than 0.19 eV above the valence-band top its energy is below zero, so it would form until it had pushed the Fermi level back. No growth is in equilibrium with so unstable a crystal. Its own atoms' chemical potentials are on average 0.08 eV higher than those that are used, and one element's may be many times that, which would shift the formation energies, but not the levels.", "The remaining notes are on the crystal's structure and ground state.", "At its size, the gap in r²SCAN+rVV10 is typically 20 to 40% too narrow, by our tests, and can be under half the real one."], "on_the_method": {"known_error": "This sort of defect wasn't checked systematically, but donors' levels deeper than 0.1 eV were 0.4 eV from measured ones on average, and anion vacancies' 0.6 eV; formation energies were 0.5 eV off for Schottky and Frenkel pairs, nearly all in halides, and a like calculation of neutral oxygen vacancies was 0.8 eV off."}}, "run_times": {"this_property": ["Our DFT code, r²SCAN single point, 2 runs (13 atoms): 13 s (30 k-points) and 20 s (120 k-points) on 4 vCPUs (Intel Xeon).", "Our DFT code, r²SCAN single point with band energies, 2 runs (13 atoms, 72 k-points): 12 s (bands at 37 k-points) and 16 s (bands at 117 k-points) on 16 vCPUs (AMD EPYC).", "Our DFT code, r²SCAN single point with band energies, 2 runs (13 atoms): 17 s (60 k-points, bands at 4 k-points) and 19 s (72 k-points, bands at 17 k-points) on 4 vCPUs.", "Our DFT code, HSE06 single point with band energies (13 atoms, 48 k-points, bands at 3 k-points): 7.1 min on 16 vCPUs (Intel Xeon).", "Our DFT code, r²SCAN DFPT Γ-point phonons, permittivity and Born charges with their ground state (13 atoms, 72 k-points, 252-point k-mesh for the density and further k-points of its own for the field's response): 5.4 min on 16 vCPUs (Intel Xeon).", "pydefect, finite-size charge corrections, 6 runs: 2 to 3 s each on 4 vCPUs (AMD EPYC), summing to 13 s.", "Its runs, timed or not, include those on the perfect crystal, and any on an element, but not those behind its hull of competing phases."]}}